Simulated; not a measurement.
{"formula": "Sr5Pd2Au", "space_group": "I4/mcm", "property": "plasma frequency and Fermi velocity", "method": {"name": "r²SCAN", "program": "The DFT code and BoltzTraP2 26.3.1", "known_error": "In our tests on 28 metals, its plasma frequencies missed the measured ones by 13% in the median and were mostly too high, most of all in the magnets Fe and FeSn, at 1.7 and 2.6 times the measured."}, "notes": ["BoltzTraP2 interpolated the bands from 728 irreducible k-points. The sums over the Fermi surface are at 300 K, without spin–orbit coupling. The plasma frequency is Drude's, unscreened. All electrons are taken to have one mean free path λ, which isn't calculated. Correlations that make electrons heavier are left out."], "values": {"plasma_frequency_eV": 2.39, "rms_fermi_velocity_1e5_m_per_s": 3.22, "resistivity_times_mean_free_path_1e-16_ohm_m2": 29.8, "lowest_plasma_frequency_eV": 2.28, "highest_plasma_frequency_eV": 2.59, "resistivity_times_mean_free_path_along_best_axis_1e-16_ohm_m2": 25.0, "resistivity_times_mean_free_path_along_worst_axis_1e-16_ohm_m2": 32.9}, "structure": {"cell": {"a": 8.14, "c": 15.428}, "sites": [["Sr", "4c", 0, 0, 0], ["Sr", "16l", 0.1716, 0.6716, 0.1388], ["Pd", "8h", 0.3791, 0.8791, 0], ["Au", "4a", 0, 0, 0.25]], "relaxed_in": "r²SCAN", "starting_structure": "a calculated one from the Alexandria database"}, "ground_state": {"method": "r²SCAN", "program": "dft", "energy_above_hull_meV_per_atom": 10, "magnetic_order": "none"}, "notes_on_the_results": {"notes": ["The plasma frequency is 2.28 eV in the ab plane and 2.59 along c, with a root mean square of 2.39. On their own k-mesh, these sums have 0.67 states per eV and atom at the Fermi level.", "The resistivity times λ is 32.9 × 10⁻¹⁶ Ω m² in the ab plane and 25.0 along c, with a harmonic mean of 29.8."]}, "run_times": {"this_property": ["r²SCAN single point with band energies, 9 runs (16 atoms, 5×5×5 k-mesh): from 13 s (bands at 20 k-points) to 62 s (bands at 728 k-points) on 16 vCPUs (AMD EPYC), summing to 5.7 min.", "BoltzTraP2, band interpolation and Boltzmann transport, 5 runs (16 atoms, 7 bands): from 3 s (20 irreducible k-points) to 6 s (728 irreducible k-points) on 4 vCPUs (AMD EPYC), summing to 18 s.", "Together these used 92 vCPU-minutes."]}}